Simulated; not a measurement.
{"property": "how strain changes a point defect's energies", "host": "L1₂ Al3Sc", "formula": "Al3Sc", "defect": "Ta on a site of Al", "symbol": "Ta_Al", "method": "Plane-wave PAW DFT, in a supercell of 108 sites with 6×6×6 k-points, Methfessel–Paxton smearing of 0.2 eV and the defect's own symmetry, at 0 K and without vibrations, dispersion or spin–orbit coupling. It started on that site and was rattled and relaxed, and no other site was searched. PBEsol relaxed the atoms to 0.005 eV/Å without strain, and to 0.01 at each strain of the series. r²SCAN and RPBE each moved the atoms again, without strain. Each method has its own lattice and elastic constants, and its cutoff's middle is 390 eV in PBEsol, 450 eV in r²SCAN and 390 eV in RPBE. Each relaxed cell was searched for lower electronic states of that symmetry. A strained one starts from the unstrained structure and magnetic order, so another form may come lower under strain. Dipoles come from the stress less the perfect supercell's, averaged over the defect's own symmetry.", "known_error": "On about 4×4×4 k-points the main method (PBEsol, or RPBE in Fe, Co and Ni) missed 63 measured volumes of solutes and vacancies in elemental metals by just over 25% of their mean size on average, with every clear sign right, which narrowly fails a mark that was set beforehand. It was worst in iron and for both vacancies that were checked, whose contractions came out about twice the measured ones. No compound was checked. The series' departures from straight lines depend on the k-mesh, and are unsure.", "definitions": "Strain and stress are positive in tension. The conventional cell's a lies along x and its b in the plane of x and y, and tensors are listed as xx, yy, zz, yz, xz and xy. The elastic dipole is minus the formation energy's slope in the strain, with the atoms' chemical potentials fixed. The relaxation volume is that energy's slope in the pressure, where 1 Å³ is 6.24 meV/GPa. It's the crystal's change of volume at a fixed number of sites. An atom's listed neighbours are only its nearest, and may leave out bonds that are over about a tenth longer. Under biaxial strain the crystal is a film on the named plane with a free face, and under uniaxial stress a bar along the named direction with free sides, both by linear elasticity. Slopes are for the printed orientation under each equivalent plane or direction. The series takes at each sign the one that lowers the energy most, as if the defect could turn.", "notes": [], "host_crystal": {"space_group": "Pm-3m", "a_b_c_Å": {"PBEsol": [4.071, 4.071, 4.071], "r²SCAN": [4.086, 4.086, 4.086], "RPBE": [4.138, 4.138, 4.138]}, "volume_per_atom_Å3": {"PBEsol": 16.87, "r²SCAN": 17.06, "RPBE": 17.71}, "bulk_modulus_GPa": {"PBEsol": 92, "r²SCAN": 94, "RPBE": 83}, "elastic_constants_in_PBEsol_GPa": {"C11": 192, "C12": 42, "C44": 78}}, "structure_in_PBEsol": {"point_group_within_0.04_Å": "4/mmm", "in_words": "One Ta has 8 Al at 2.81 Å and 4 Sc at 2.93 Å, and lies on a site of Al, which in the perfect crystal has 12 neighbours at a mean 2.88 Å.", "nearest_atoms_Å": ["Ta 0.00 0.00 0.00", "Al 2.00 -1.98 0.00", "Al 2.00 0.00 -1.98", "Al 2.00 0.00 1.98", "Al -2.00 -1.98 0.00", "Al -2.00 0.00 -1.98", "Al 2.00 1.98 0.00", "Al -2.00 0.00 1.98", "Al -2.00 1.98 0.00", "Sc 0.00 -2.07 -2.07", "Sc 0.00 -2.07 2.07", "Sc 0.00 2.07 -2.07", "Sc 0.00 2.07 2.07"]}, "Bader_charges_and_volumes_in_PBEsol": "Ta -0.79 e and 22.9 Å³; the perfect host's Al -0.36 e and 18.4 Å³; the perfect host's Sc +1.09 e and 12.2 Å³", "elastic_dipole_eV": {"PBEsol": [6.7, 2.2, 2.2, 0.0, 0.0, 0.0], "r²SCAN": [7.5, 2.4, 2.4, 0.0, 0.0, 0.0], "RPBE": [6.7, 2.2, 2.2, 0.0, 0.0, 0.0]}, "relaxation_volume_Å3": {"PBEsol": 6.4, "r²SCAN": 6.9, "RPBE": 7.1}, "slopes_of_the_formation_energy": {"meV_per_%_of_biaxial_strain": {"(0 0 1), (0 1 0)": {"PBEsol": -80, "r²SCAN": -89, "RPBE": -79}, "(1 0 0)": {"PBEsol": -14, "r²SCAN": -16, "RPBE": -15}}, "meV_per_%_of_strain_under_uniaxial_stress": {"[1 0 0]": {"PBEsol": -60, "r²SCAN": -67, "RPBE": -59}, "[0 1 0], [0 0 1]": {"PBEsol": -6, "r²SCAN": -7, "RPBE": -6}}}, "agreement_of_the_methods": "Each of the defect's volumes and slopes has 3 methods. Of the 4 that aren't close to zero, they agree on every sign, and their range is a median 12% of the largest size.", "series_in_PBEsol": {"hydrostatic_pressure": {"volume_change_%": [-1.5, 0.0, 1.5], "pressure_GPa": [1.42, 0.0, -1.33], "defect": {"change_in_formation_energy_meV": [57, 0, -54], "mean_distance_from_Ta_to_its_8_nearest_Al_Å": [2.803, 2.813, 2.821]}}, "biaxial_strain_on_(0 0 1)_unless_another_is_named": {"strain_%": [-2.0, -1.0, 0.0, 1.0, 2.0], "stress_GPa": [-4.75, -2.26, 0.0, 2.05, 3.88], "volume_change_per_unit_strain": 1.56, "defect": {"plane": ["(1 0 0)", "(1 0 0)", null, "(0 0 1)", "(0 0 1)"], "change_in_formation_energy_meV": [14, 10, 0, -83, -172], "mean_distance_from_Ta_to_its_8_nearest_Al_Å": [2.805, 2.809, 2.813, 2.825, 2.838]}}, "uniaxial_stress_along_[1 0 0]_unless_another_is_named": {"strain_%": [-1.0, 0.0, 1.0], "stress_GPa": [-1.79, 0.0, 1.74], "volume_change_per_unit_strain": 0.64, "defect": {"direction": ["[0 1 0]", null, "[1 0 0]"], "change_in_formation_energy_meV": [2, 0, -62], "mean_distance_from_Ta_to_its_8_nearest_Al_Å": [2.811, 2.813, 2.821]}}}, "run_times": ["PBEsol relaxation, in the DFT code (108 atoms): 24 s on 32 vCPUs (AMD EPYC).", "PBEsol relaxation and search for lower states of the perfect supercell, in the DFT code (108 atoms): 32 s on 32 vCPUs (AMD EPYC).", "PBEsol relaxation and search for lower states, in the DFT code (108 atoms): 162 s on 32 vCPUs (AMD EPYC).", "PBEsol relaxations and searches for lower states under strain of the perfect supercell, in the DFT code, 5 runs (108 atoms): 64 to 221 s each on 32 vCPUs (AMD EPYC).", "PBEsol relaxations and searches for lower states under strain, in the DFT code, 3 runs (108 atoms): 361 to 676 s each on 32 vCPUs (AMD EPYC).", "r²SCAN relaxation and search for lower states of the perfect supercell, in the DFT code (108 atoms): 53 s on 32 vCPUs (AMD EPYC).", "r²SCAN relaxation and search for lower states, in the DFT code (108 atoms): 410 s on 32 vCPUs (AMD EPYC).", "RPBE relaxation and search for lower states of the perfect supercell, in the DFT code (108 atoms): 46 s on 32 vCPUs (AMD EPYC).", "RPBE relaxation and search for lower states, in the DFT code (108 atoms): 218 s on 32 vCPUs (AMD EPYC)."]}